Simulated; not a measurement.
{"material": "amorphous Si₈₄Sr₁₆ oxide", "family": "silicate glasses and oxynitrides", "design": {"base": "Si", "second": "Sr", "second_percent": 16, "third": null, "third_percent": 0, "fourth": null, "fourth_percent": 0, "nitrogen": 0}, "nominal_atomic_percent": {"O": 64.79, "Si": 29.58, "Sr": 5.63}, "method": "One cell of this glass, which learned potentials quenched from the melt and DFT then relaxed. One cell's values scatter about the glass's. Springs kept the hot anions from pairing. So fast a quench leaves more disorder than a real glass has, and the composition may really crystallise or unmix. VASP then calculated the cells in r²SCAN+rVV10 at one k-point, without spin. A cell counts as relaxed if no force is over 0.15 eV/Å. A learned potential proposes how the ions follow a strain or a field, and directions in which it slides are pinned. That can leave one cell's modulus a fifth too high. The moduli are Voigt's averages, an upper bound. Neighbours are counted within 1.32 times the cation's usual distance to its three nearest anions, and their means are over the cations. The mean bond length averages each kind of bond's median. The formation energy is from the elements' crystals and molecules, whose runs had their own cutoff and k-meshes, with no correction. The electrons' responses are plain r²SCAN's. The spectrum is of independent electrons on a finer mesh, with the empty bands raised by HSE06's shift. Tauc's line is fitted where α is 30,000 to 200,000 per cm, and no gap is given where it ends well below the cells' lowest transitions. The index is at 633 nm, from ε∞ in a finite field, with that spectrum's dispersion.", "check_against_measurements": {"summary": "Against measurements on dense films and bulk glasses of oxides and oxynitrides, this method's mean error, and its root-mean-square error in a change, were: density 1% low and 5% (45 cases); Young's modulus 18% low and 21% (29 cases); index 1% high and 3% (34 cases); dielectric constant κ 3% low and 37% (76 cases); Tauc gap 13% low and 23% (31 cases, and 1 with no value). Over amorphous materials of all sorts, they were 1% high and 2% for 50 bond lengths, and 1% high and 13% for 53 coordination numbers. No formation energy or thermal conductivity was compared.", "properties": {"density": {"bar": "met", "least_change_taken_as_resolved": "12%"}, "Young's modulus": {"bar": "missed, with an error in a change of 21% (23% among films), against a bar of 11% and 64% for predicting no change", "least_change_taken_as_resolved": "26%"}, "refractive index": {"bar": "missed, with an error in a change of 4.1% among films, against a bar of 3.5% and 19% for predicting no change", "least_change_taken_as_resolved": "7%"}, "dielectric constant κ": {"bar": "missed, with an error in a change of 37% (45% among films), against a bar of 15% and 90% for predicting no change", "least_change_taken_as_resolved": "57%"}, "Tauc gap": {"bar": "missed, with an error in a change of 23%, against a bar of 9% and 39% for predicting no change", "least_change_taken_as_resolved": "26%"}, "mean bond length": {"bar": "missed, with an error in a change of 2.7% among films, against a bar of 2% and 22% for predicting no change", "least_change_taken_as_resolved": "4%"}, "mean coordination number": {"bar": "missed, with an error in a change of 13% (15% among films), against a bar of 10% and 69% for predicting no change", "least_change_taken_as_resolved": "17%"}}}, "atoms_in_the_cell": {"O": 66, "Si": 30, "Sr": 6}, "density_g_per_cm3": 2.694, "youngs_modulus_gpa": 51.803, "mean_coordination": 4.389, "mean_bond_length_angstrom": 1.872, "formation_energy_ev_per_atom": -3.027, "static_dielectric_constant": 5.551, "refractive_index": 1.53, "tauc_gap_ev": 6.618, "bulk_modulus_gpa": 26.735, "shear_modulus_gpa": 22.005, "electronic_dielectric_constant": 2.312, "hse06_gap_between_levels_at_gamma_ev": 5.268, "failures": [], "structure_from_the_learned_potential": {"cubic_cell_side_angstrom": 11.481, "positions_angstrom": {"O": [[0.395, 0.468, 2.494], [7.869, 0.015, 5.245], [1.605, 6.977, 10.587], [6.186, 5.943, 3.729], [5.762, 5.57, 9.733], [10.083, 4.365, 2.682], [0.339, 2.8, 1.454], [6.983, 0.127, 7.906], [3.548, 8.891, 11.296], [11.137, 10.687, 4.7], [10.461, 4.638, 5.412], [4.06, 11.19, 4.393], [4.729, 6.901, 6.405], [0.282, 6.183, 7.178], [8.125, 5.999, 8.677], [3.8, 5.062, 8.016], [9.737, 3.447, 0.2], [8.617, 9.099, 0.724], [8.27, 3.42, 9.425], [2.38, 7.766, 7.105], [7.169, 7.135, 1.604], [0.974, 9.581, 11.209], [11.222, 2.483, 3.969], [2.872, 1.724, 6.495], [2.366, 2.242, 3.156], [1.841, 9.929, 3.409], [10.783, 9.668, 2.29], [5.713, 3.315, 8.302], [3.14, 6.156, 3.314], [2.654, 1.754, 11.267], [0.255, 1.196, 7.287], [4.455, 9.429, 7.4], [6.026, 9.485, 0.589], [3.503, 8.656, 4.941], [6.539, 2.009, 6.137], [6.615, 9.085, 4.658], [7.718, 4.259, 6.878], [2.025, 2.18, 8.876], [10.06, 10.716, 7.159], [6.761, 2.397, 2.88], [11.479, 5.402, 0.632], [8.384, 10.417, 3.057], [9.058, 1.577, 6.999], [7.169, 7.724, 10.509], [4.01, 11.26, 0.902], [9.119, 9.127, 5.296], [2.647, 5.282, 0.862], [10.155, 4.367, 7.984], [4.72, 6.768, 1.459], [9.374, 0.109, 0.978], [0.976, 4.762, 3.682], [3.958, 3.663, 10.188], [2.076, 7.711, 1.486], [7.974, 5.303, 11.157], [7.284, 2.685, 0.231], [5.242, 4.321, 5.939], [6.073, 4.599, 1.472], [1.11, 7.04, 4.864], [0.959, 3.63, 6.89], [4.858, 2.239, 1.104], [2.792, 5.145, 5.597], [4.173, 9.269, 2.476], [11.438, 8.684, 6.491], [1.419, 4.184, 10.377], [5.073, 0.856, 10.242], [10.034, 0.71, 9.371]], "Si": [[2.488, 2.979, 10.19], [11.031, 4.107, 4.002], [4.418, 9.69, 0.944], [1.577, 2.161, 7.283], [10.264, 0.728, 7.796], [11.261, 4.696, 6.867], [0.372, 10.479, 3.238], [6.305, 3.457, 6.801], [1.965, 8.394, 11.451], [3.46, 9.855, 3.835], [1.425, 5.532, 11.308], [7.221, 6.204, 10.034], [6.036, 6.083, 2.181], [7.878, 9.975, 4.568], [8.595, 4.489, 8.233], [2.005, 5.807, 4.347], [4.211, 1.15, 0.072], [7.19, 8.344, 0.554], [7.636, 0.827, 6.654], [3.163, 6.54, 1.761], [8.305, 3.737, 11.025], [10.474, 9.815, 5.904], [9.323, 10.165, 1.722], [0.892, 2.0, 2.813], [0.965, 7.45, 6.431], [3.807, 8.345, 6.494], [4.105, 5.403, 6.464], [6.222, 2.998, 1.515], [10.82, 4.064, 1.225], [4.817, 4.431, 9.099]], "Sr": [[7.09, 6.999, 5.491], [0.172, 0.286, 11.24], [8.867, 1.437, 3.162], [7.617, 0.387, 10.281], [4.459, 0.198, 7.873], [4.323, 1.951, 4.272]]}}, "structure_relaxed_by_dft": {"cubic_cell_side_angstrom": 11.433, "positions_angstrom": {"O": [[0.354, 0.423, 2.468], [7.782, 11.397, 5.193], [1.479, 6.852, 10.406], [5.945, 5.877, 3.619], [5.722, 5.526, 9.617], [9.975, 4.334, 2.68], [0.271, 2.755, 1.436], [6.93, 0.109, 7.854], [3.444, 8.747, 11.109], [11.057, 10.554, 4.648], [10.388, 4.603, 5.398], [4.062, 11.081, 4.166], [4.719, 6.883, 6.369], [0.281, 6.114, 7.177], [8.132, 5.911, 8.619], [3.736, 5.011, 7.937], [9.557, 3.296, 0.26], [8.511, 9.011, 0.693], [8.203, 3.325, 9.357], [2.36, 7.728, 7.057], [7.017, 7.052, 1.527], [0.875, 9.49, 10.96], [11.148, 2.444, 3.95], [2.851, 1.645, 6.331], [2.331, 2.221, 3.094], [1.795, 9.798, 3.318], [10.699, 9.574, 2.215], [5.636, 3.252, 8.233], [3.025, 6.193, 3.205], [2.565, 1.694, 11.167], [0.242, 1.169, 7.226], [4.411, 9.422, 7.334], [5.91, 9.393, 0.481], [3.459, 8.59, 4.881], [6.47, 1.97, 6.067], [6.517, 8.978, 4.598], [7.691, 4.182, 6.824], [2.126, 2.123, 8.723], [9.959, 10.663, 7.09], [6.706, 2.369, 2.832], [11.271, 5.3, 0.504], [8.309, 10.318, 3.023], [8.996, 1.567, 6.91], [7.128, 7.658, 10.387], [3.823, 11.09, 0.815], [9.02, 9.028, 5.264], [2.46, 5.184, 0.809], [10.137, 4.242, 7.958], [4.568, 6.653, 1.266], [9.277, 0.073, 0.944], [0.928, 4.736, 3.641], [3.897, 3.65, 10.15], [1.922, 7.641, 1.33], [7.893, 5.215, 11.091], [7.106, 2.598, 0.151], [5.237, 4.33, 5.889], [5.924, 4.509, 1.378], [1.035, 7.004, 4.845], [0.987, 3.583, 6.788], [4.742, 2.097, 1.143], [2.783, 5.154, 5.504], [4.078, 9.065, 2.357], [11.333, 8.613, 6.511], [1.317, 4.071, 10.226], [5.001, 0.803, 10.198], [9.954, 0.703, 9.3]], "Si": [[2.447, 2.916, 10.082], [10.947, 4.07, 3.984], [4.296, 9.536, 0.831], [1.585, 2.103, 7.158], [10.194, 0.717, 7.725], [11.222, 4.629, 6.836], [0.333, 10.369, 3.182], [6.259, 3.416, 6.743], [1.843, 8.287, 11.233], [3.42, 9.727, 3.714], [1.279, 5.422, 11.156], [7.189, 6.129, 9.942], [5.856, 6.002, 2.062], [7.78, 9.874, 4.525], [8.574, 4.392, 8.181], [1.949, 5.804, 4.282], [4.099, 1.057, 0.059], [7.087, 8.264, 0.481], [7.574, 0.799, 6.59], [3.015, 6.478, 1.635], [8.175, 3.638, 10.958], [10.376, 9.719, 5.869], [9.229, 10.075, 1.679], [0.853, 1.957, 2.783], [0.929, 7.397, 6.423], [3.785, 8.317, 6.437], [4.076, 5.392, 6.4], [6.099, 2.915, 1.468], [10.666, 3.988, 1.208], [4.751, 4.387, 9.029]], "Sr": [[7.035, 6.85, 5.32], [0.105, 0.249, 11.147], [8.792, 1.396, 3.13], [7.536, 0.336, 10.2], [4.41, 0.228, 7.837], [4.299, 1.889, 4.19]]}}, "run_times": ["melt and quench on the learned potential PET-MAD-S 1.6 (with VASP's single points, to correct its pressure), 6 runs (99 to 102 atoms): 6,354 to 8,133 s each on 4 vCPUs (AMD EPYC).", "r²SCAN+rVV10 relaxation in VASP, 6 runs (99 to 102 atoms): 278 to 2,191 s each on 16 vCPUs (AMD EPYC, Intel Xeon).", "r²SCAN response to a field in VASP, 4 runs (99 to 102 atoms): 876 to 2,063 s each on 16 vCPUs (AMD EPYC, Intel Xeon).", "r²SCAN+rVV10 force constants in VASP, 4 runs (99 to 102 atoms): 522 to 1,499 s each on 16 vCPUs (AMD EPYC).", "r²SCAN+rVV10 elastic constants in VASP, 6 runs (99 to 102 atoms): 697 to 1,445 s each on 16 vCPUs (AMD EPYC, Intel Xeon).", "HSE06 levels in VASP, 4 runs (99 to 102 atoms): 165 to 234 s each on 16 vCPUs (AMD EPYC).", "r²SCAN optical spectrum in VASP, 4 runs (99 to 102 atoms): 609 to 778 s each on 16 vCPUs (AMD EPYC).", "r²SCAN response to a field in VASP (again, by damped steps, as the Born charges had missed their sum rule), 2 runs (99 to 102 atoms): 2,618 to 2,624 s each on 16 vCPUs (AMD EPYC)."]}